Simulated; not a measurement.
{"fragment": "Si", "formula": "Si", "covered_by": "Si*, 4 in the cell, or 3.7 a nm²", "face": "Ir(211)", "about": "Part of a network of reactions for the thermal atomic layer deposition of Ir on itself. The slab was cut from the crystal at rev-vdW-DF2's lattice (a = 3.859 Å), and is 8.5 Å thick, with its lowest 50% of atoms held. It has (111) terraces three atoms wide, between (100) steps. In rev-vdW-DF2's tests of this slab with Cl, CO and an adatom, a finer k-mesh than the energies' moved an energy of adsorption by up to 0.008 eV (0.4%), a wider cell (where the site was the same) by 0.009 eV (0.5%), and more held layers by 0.02 eV (1.2%), where the percentages are of those energies' mean size.", "method": "Plane-wave PAW DFT in our DFT code. rev-vdW-DF2 made the structures and vibrations, from starts that learned potentials proposed, and r²SCAN+rVV10, optB88-vdW and RPBE are single points on those structures. optB88-vdW is close kin to rev-vdW-DF2, so their agreement shows little. RPBE has no dispersion, so it binds large fragments too weakly, to the slab and to each other. A star marks what is adsorbed. Energies are electronic, with no zero-point energy unless they say so. PET-MAD ran with D3 dispersion. The slab is Ir72, with its lowest 36 atoms held, in a cell of 1.09 nm² by 22.5 Å, with a dipole correction. Its k-mesh is 2×2 shifted for structures and 3×3 shifted for energies, which are extrapolated from a Gaussian smearing of 0.2 eV. Each energy had a search for lower electronic states. rev-vdW-DF2's also tested for a magnet, and the other methods have spin only where it found one. In a bond or a structure the slab's atoms are marked (s) and the layer's (l), and z is from the slab's highest atom under the layer alone. Atoms count as bonded within 1.22 times the sum of their covalent radii plus 0.1 Å, and hollows of different stacking aren't told apart. Wavenumbers are with the slab held still, so by the reduced mass the stretch of a bond to one of its atoms is too low, by up to about half where that atom is much the lighter. The layer is held still too, so the stretch of a heavy atom's bond to one of its light atoms can be several times too low. The layer serves as the surface. Its atoms stay near their places in the lowest arrangement found in which all touch the slab, and none of the slab's moves by over about 1.8 Å. Each energy is taken against that layer alone. Whatever the equation names is added to the whole layer. Whether such a layer would form, or last at a process's temperature, isn't tested here.", "the_layer_alone_in_rev-vdW-DF2": {"copies_by_their_bonds": {"Si to 5 Ir": 4}, "contacts_of_bonding_length_between_copies": {"Si–Si": 2}}, "known_errors": ["Against 9 binding energies of H, O and small molecules on Ru, Rh and Ir, derived from measurements, the mean absolute error was 0.33 eV (29% of the mean size) in rev-vdW-DF2, 0.49 (43%) in r²SCAN+rVV10, 0.33 (29%) in optB88-vdW and 0.29 (25%) in RPBE. In rev-vdW-DF2, all of them were too strong. RPBE's error is mostly that of NH₃ and two alkanes, which it binds too weakly or not at all. In rev-vdW-DF2, 7 differences between them of over 0.2 eV (0.61 on average) were 25% off, and 100% had the right sign. So rev-vdW-DF2 missed our pass mark (0.2 eV and 25%, with differences under 50% off and 85% right in sign). Trends between faces are barely tested. No measured case had a halogen, a precursor or a large ligand, or was on Mo or a compound.", "No measured case had B, Si, P, a bare cluster or a C–C scission, and the error in an energy of formation grows with each atom.", "That check is of clean faces. Among spectators only two values were checked, water's binding among O on Ru and CO's barrier to burning among O on Rh (with 0.44 of a layer, against the measured 0.5), and the mean absolute error was 0.18 eV (20% of the mean size) in rev-vdW-DF2, 0.33 (37%) in r²SCAN+rVV10, 0.18 (21%) in optB88-vdW and 0.27 (30%) in RPBE. These are too few for a pass.", "A lower arrangement may exist. A fragment that is no step's reactant has seldom had such a start.", "Of 161 random states and tops on covered faces, a search twice as long from another seed found one lower by over 0.1 eV for 29 (18%), by 1.12 eV at most, and only a higher one for 25. It found one for 1 of the 2 that had none.", "In 14 random cases with no spin in the narrower cells, VASP's r²SCAN+rVV10 gave the saddles' heights over their two ends within 0.008 eV of this program's on average (1.0% of their mean size), and 0.04 eV at worst."], "search": "The learned potential PET-MAD relaxed 32 starts. Another learned potential relaxed the lowest again, with more starts. DFT relaxed 3 of the proposed structures.", "reaction": "SiH4(g) → Si* + 2 H2(g)", "its_energy_eV": {"covered": {"rev-vdW-DF2": -1.5, "r²SCAN+rVV10": -1.59, "optB88-vdW": -1.25, "RPBE": -1.18, "range": "0.41 eV, 30% of their mean size (0.34 eV without RPBE)", "signs": "agree"}, "clean": {"rev-vdW-DF2": -2.46, "r²SCAN+rVV10": -2.67, "optB88-vdW": -2.25, "RPBE": -2.07}}, "rise_from_the_clean_face_eV": {"rev-vdW-DF2": 0.96, "r²SCAN+rVV10": 1.07, "optB88-vdW": 0.99, "RPBE": 0.89, "range": "0.18 eV, 18% of their mean size (0.11 eV without RPBE)", "signs": "agree"}, "in_rev-vdW-DF2": {"bonded": "Si to 5 Ir and 2 Si", "bonded_on_the_clean_face": "Si to 5 Ir", "bonds_to_the_slab_Å": {"Si1–Ir(s)": [2.46, 2.5, 2.53, 2.56, 2.57], "Si1–Si(l)": [2.77, 2.86]}, "bader_charge_e": 0.71, "work_function_eV": {"the_layer_alone": 5.35, "with_it": 5.32}, "wavenumbers_cm-1": "223 238 265", "structure_Å": "Si1 0.00 0.00 0.50; Ir(s) -0.97 0.94 -1.56; Ir(s) 1.15 -0.80 -1.58; Ir(s) 1.48 1.76 -0.65; Ir(s) -0.23 -2.50 0.00; Ir(s) -2.36 -0.78 0.00; Si(l) -2.27 1.74 0.49; Si(l) 2.14 -1.76 0.50"}, "run_times": ["a search for a fragment's layers with the learned potential PET-MAD (98 atoms): 3,565 s on 16 vCPUs (AMD EPYC).", "anneals by molecular dynamics, and relaxations with a learned potential, and not DFT (76 atoms): 135 s on one shared H100.", "relaxations with a learned potential, and not DFT, 2 runs (76 to 77 atoms): 1 to 4 s each on one shared H100.", "rev-vdW-DF2 relaxation of a slab in our DFT code, 8 runs (76 to 77 atoms): 76 to 124 s each on 16 vCPUs (AMD EPYC, Intel Xeon).", "rev-vdW-DF2 single point on a slab in our DFT code, with a search for lower electronic states, 5 runs (76 to 77 atoms): 22 to 1,007 s each on 16 vCPUs (AMD EPYC, Intel Xeon).", "a search for a fragment's poses with the learned potential PET-MAD (77 atoms): 61 s on 16 vCPUs (Intel Xeon).", "r²SCAN+rVV10 single point on a slab in our DFT code, with a search for lower electronic states, 2 runs (76 to 77 atoms): 159 to 466 s each on 16 vCPUs (AMD EPYC, Intel Xeon).", "optB88-vdW single point on a slab in our DFT code, with a search for lower electronic states, 2 runs (76 to 77 atoms): 50 to 202 s each on 16 vCPUs (AMD EPYC, Intel Xeon).", "RPBE single point on a slab in our DFT code, with a search for lower electronic states, 2 runs (76 to 77 atoms): 37 to 43 s each on 16 vCPUs (AMD EPYC).", "rev-vdW-DF2 force constants of an adsorbate by finite differences in our DFT code (77 atoms): 112 s on 16 vCPUs (AMD EPYC)."]}